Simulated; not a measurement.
{"formula": "Zr2NbZn", "space_group": "P4/mmm", "property": "surface energy and work function", "of": {"face": "(0 0 1)", "termination": "half a plane of Zn, with Zr at 1.61 Å beneath it as cut"}, "method": {"name": "r²SCAN on a slab", "program": "dft", "known_error": "In our r²SCAN tests, work functions were 0.2 eV too low on average and up to 0.7 (37 faces of 16 crystals), and five elements' mean surface energies within 21% of measurement; compounds' are untested."}, "notes": ["The surface stress is rough: in our test on one face of a metal, it went from 0.8 to 1.9 N/m with the mesh and the thickness.", "The cut leaves half of one plane on each side, and a face that ends in a whole plane can have very different values.", "The cut breaks 33.3 Zr–Zn (2.93 Å), 8.3 Nb–Zn (3.23 Å) and 8.3 Zr–Zr (3.22 Å) bonds per nm², for the two new faces together.", "The slab is bare and stoichiometric. A learned potential (PET-OMat) chose its cut and starting positions, from which r²SCAN relaxed it. A reconstruction may have been missed, and no other thickness was tried."], "structure": {"cell": {"a": 3.464, "c": 6.461}, "sites": [["Zr", "2g", 0, 0, 0.2509], ["Nb", "1c", 0.5, 0.5, 0], ["Zn", "1d", 0.5, 0.5, 0.5]], "relaxed_in": "r²SCAN", "starting_structure": "a calculated one from the Alexandria database", "slab": {"atoms": 16, "thickness_A": 12.9, "surface_cell": {"a": 3.46, "b": 6.93, "gamma": 90.0}}}, "values": {"surface_energy_J_per_m2": 1.63, "work_function_eV": 4.16, "tensile_surface_stress_averaged_over_directions_N_per_m": 0.4, "outer_atoms_move_out_from_slab_middle_A": {"Zn": -0.25}}, "ground_state": {"method": "r²SCAN", "program": "dft", "energy_above_hull_meV_per_atom": 55, "magnetic_order": "none"}, "notes_on_the_results": {"notes": ["Another cut of this face gives 1.57 J/m², as the mean of its two sides."]}, "run_times": {"this_property": ["The learned potential PET-OMat, first guess at the structure, which DFT may not use (4 atoms): 14 s on 4 vCPUs (AMD EPYC).", "The learned potential PET-OMat, screening and relaxations of candidate slabs, 3 runs (at most 112 atoms): from 29 s (1 face) to 1.9 min (14 faces) on 16 vCPUs (AMD EPYC), summing to 3.0 min.", "r²SCAN relaxation in a fixed cell (8 atoms, 121 k-points, cell with vacuum, 4 steps): 30 s on 4 vCPUs (Intel Xeon).", "r²SCAN relaxation in a fixed cell, 4 runs (cell with vacuum): from 34 s (16 atoms, 66 k-points, 5 steps) to 3.2 min (40 atoms, 33 k-points, 6 steps) on 16 vCPUs (Intel Xeon), summing to 5.6 min.", "r²SCAN single point, 5 runs: from 27 s (4 atoms, 2,816 k-points) to 1.8 min (8 atoms, 1,408 k-points) on 4 vCPUs, summing to 4.9 min.", "r²SCAN single point, 5 runs: from 18 s (8 atoms, 1,408 k-points) to 85 s (20 atoms, 144 k-points, cell with vacuum) on 16 vCPUs, summing to 3.6 min.", "Together these used 3.6 vCPU-hours.", "These runs were for 5 cuts of its faces together."]}}